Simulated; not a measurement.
{"formula": "In3AsTeSe2", "space_group": "Cm", "property": "electric field gradients and quadrupole couplings", "method": {"name": "r²SCAN+rVV10", "program": "dft", "known_error": "In our tests on 74 crystals, 83 quadrupole couplings of various elements lay typically 10% from the measured ones, and within 25% four times in five, though small ones can be far off."}, "notes": ["The gradients are for atoms at rest. Vzz is the tensor's principal value of largest size. A coupling is the size of eQVzz/h, for the isotope's tabulated quadrupole moment Q (Stone, IAEA, INDC(NDS)-0833, 2021). A site's number counts its element's sites in the structure's order.", "Spin–orbit coupling is left out, which can move the gradients at and beside In and Te. In our tests it moved some heavy elements' by next to nothing, and Bi's in Bi₂Se₃ by over half.", "The remaining notes are on the crystal's structure and ground state.", "Without spin–orbit coupling, a narrow gap in r²SCAN+rVV10 of a compound of Sb, Te, Hg or Tl can be too wide as well as too narrow."], "values": {"sites": {"In1": {"Vzz_1e21_V_per_m2": 8.16, "asymmetry": 0.77, "isotope": "115In", "quadrupole_coupling_size_MHz": 152, "highest_NQR_line_MHz": 24.1}, "In2": {"Vzz_1e21_V_per_m2": -9.64, "asymmetry": 0.36, "isotope": "115In", "quadrupole_coupling_size_MHz": 180, "highest_NQR_line_MHz": 29.7}, "In3": {"Vzz_1e21_V_per_m2": -4.45, "asymmetry": 0.61, "isotope": "115In", "quadrupole_coupling_size_MHz": 83.0, "highest_NQR_line_MHz": 13.4}, "As": {"Vzz_1e21_V_per_m2": 2.5, "asymmetry": 0.58, "Vzz_axis": "at 29° to its shortest bond (to In)", "isotope": "75As", "quadrupole_coupling_size_MHz": 18.8, "highest_NQR_line_MHz": 9.91}, "Te": {"Vzz_1e21_V_per_m2": -16.3, "asymmetry": 0.11}, "Se1": {"Vzz_1e21_V_per_m2": -35.4, "asymmetry": 0.23}, "Se2": {"Vzz_1e21_V_per_m2": -14.8, "asymmetry": 0.04}}}, "structure": {"cell": {"a": 13.888, "b": 4.24, "c": 7.481, "beta": 99.71}, "sites": [["In", "2a", 0, 0, 0], ["In", "2a", 0.2327, 0, 0.7731], ["In", "2a", 0.4925, 0, 0.5147], ["As", "2a", 0.4253, 0, 0.8196], ["Te", "2a", 0.9032, 0, 0.3054], ["Se", "2a", 0.1843, 0, 0.0843], ["Se", "2a", 0.683, 0, 0.5559]], "relaxed_in": "r²SCAN+rVV10", "starting_structure": "a calculated one, made by putting other elements into a structure from the Materials Project or the Crystallography Open Database and relaxing it with the learned potential PET-OMat"}, "ground_state": {"method": "r²SCAN+rVV10", "program": "dft", "energy_above_hull_meV_per_atom": 22, "magnetic_order": "none"}, "notes_on_the_results": {"notes": ["By Löwdin's projections, As's p orbital along the axis of Vzz holds 1.23 electrons, and the two across it 1.27 each on average. These counts move charge from anions to cations, so they compare only between sites with like neighbours, and to about 0.03 electron. In our tests an imbalance of under 0.2 electron followed the gradient poorly."]}, "run_times": {"this_property": ["r²SCAN+rVV10 single point with electric field gradients (7 atoms, 200 k-points): 35 s on 4 vCPUs (AMD EPYC).", "r²SCAN+rVV10 single point (7 atoms, 200 k-points): 41 s on 4 vCPUs (AMD EPYC).", "Together these used 5.1 vCPU-minutes."]}}